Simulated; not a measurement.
{"formula": "CrSe2", "space_group": "R3m", "property": "Bader charges", "method": {"name": "r²SCAN+rVV10, with Bader's analysis of the density", "program": "our DFT code", "known_error": "In our tests on over 100 crystals, our DFT code's and VASP's mean charges of an element differed by 0.01 e in the median, and by about 0.3 e at most, in perchlorates, where our DFT code's match a calculation with all the electrons."}, "notes": ["A Bader charge is not an oxidation state: in a salt it's usually smaller, and in an alloy it also counts how the atoms share the space.", "Our own script averages the atoms' charges, and gives any maximum of the density on a bond between two like atoms of a non-metal or metalloid to those atoms.", "The remaining notes are on the crystal's structure and ground state.", "Without a U, the gap in r²SCAN+rVV10 of a compound with moments on an open d shell can be several times too narrow.", "r²SCAN+rVV10 can choose the wrong magnetic order, or give one to a crystal that really has none."], "caution": "The crystal's structure or ground state is in some doubt; see the notes after the results.", "values": {"mean_charges_e": {"Cr": 1.13, "Se": -0.57}, "mean_basin_volumes_Å3": {"Cr": 10.1, "Se": 25.2}}, "structure": {"cell": {"a": 3.302, "c": 19.253}, "sites": [["Cr", "3a", 0, 0, 0], ["Se", "3a", 0, 0, 0.252], ["Se", "3a", 0, 0, 0.4148]], "relaxed_in": "r²SCAN+rVV10", "starting_structure": "a guess, made by putting other elements into another crystal's structure, and relaxing or resizing it with learned potentials"}, "ground_state": {"method": "r²SCAN+rVV10", "program": "our DFT code", "energy_above_hull_meV_per_atom": 151, "magnetic_order": "antiferromagnetic", "kind_of_order_is_decided_in_this_method": false}, "notes_on_the_results": {"notes": ["The remaining notes are on the crystal's structure and ground state.", "Another structure of this formula, one from the Materials Project in space group P-3m1, lies 107 meV per atom below the crystal.", "The magnetic order is undecided, since the states that were compared may fill their orbitals differently.", "In its magnetic order, a distortion strains the crystal by up to 0.8% and shifts atoms by up to 0.01 Å, which is averaged out in the structure that is given."]}, "run_times": {"this_property": ["Our DFT code, r²SCAN+rVV10 single point with Bader charges (12 atoms, 168 k-points, spin-polarised): 53 s on 16 vCPUs (AMD EPYC)."]}}